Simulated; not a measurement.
{"formula": "Y2Co3Si", "space_group": "R-3m", "property": "magnetic ground state among collinear orders", "method": {"name": "r²SCAN", "program": "dft", "known_error": "On metals of V to Ni other than oxides and halides in our tests, it told rightly whether a magnet has a net moment or is an antiferromagnet in 82 of 96, made strong magnets' net moments 14% too large on average, and gave moments to 13 of 22 that have no magnetic order. Its competing phases and elements may have used any of our builds. Put on one zero, their energies agreed within 0.13 meV per atom in nine of ten, but about one magnetic run in fifty ended in another state."}, "notes": ["The moments are spins alone, and a site's is that within a sphere whose radius is about 0.4 of its atom's shortest bond.", "The polarisation is averaged over about 0.1 eV.", "Moments that are too large can reverse the polarisation's sign, as they do in iron.", "r²SCAN puts the magnetic metals Cr, Fe and Co too low in energy beside many of their compounds, so one that has been made can seem unstable, most of all where that element is among its competing phases.", "In our tests r²SCAN made most magnetic metals' net moments too large, a few by over half. A weak moment can be several times too large, and even a large one may not be real."], "caution": "Some of these results are doubtful; see the notes after them.", "values": {"magnetic_order": "ferromagnetic", "kind_of_order_is_decided_in_this_method": false, "net_moment_μB_per_formula_unit": 2.75, "magnetisation_T": 0.34, "site_moments_μB": {"Y": -0.19, "Co": 1.28}, "spin_polarisation_at_fermi_level_percent": 19, "list_of_orders": [{"order": "parallel spins", "energy_meV_per_magnetic_atom": 0}, {"order": "spins opposed in none of the Co–Co pairs at 2.58 Å and half at 4.32 Å", "energy_meV_per_magnetic_atom": 26}, {"order": "spins opposed in none of the Co–Co pairs at 2.58 Å and all at 4.32 Å", "energy_meV_per_magnetic_atom": 31}, {"order": "spins opposed in 1/3 of the Co–Co pairs at 2.58 Å and 1/3 at 4.32 Å", "energy_meV_per_magnetic_atom": 76}]}, "structure": {"cell": {"a": 5.164, "c": 12.172}, "sites": [["Y", "6c", 0, 0, 0.3785], ["Co", "9d", 0.5, 0, 0.5], ["Si", "3a", 0, 0, 0]], "relaxed_in": "r²SCAN", "starting_structure": "a calculated one from the Materials Project"}, "ground_state": {"method": "r²SCAN", "program": "dft", "energy_above_hull_meV_per_atom": 119}, "notes_on_the_results": {"notes": ["By their coarse meshes of k-points, the list's energies can be several meV off.", "Another structure of this formula, one built by analogy with a form of Sc₂Co₃Si, in space group P6_3/mmc, lies 31 meV per atom below the crystal.", "The magnetic order is undecided, since the lowest states are too close to rank with confidence. One of them has opposed spins and no net moment, and the values are for another.", "This is the lowest state found from ten collinear starts. The list's distances and energies, per Co, are from rougher runs with fewer k-points, on the structure relaxed from parallel spins. With the two compared states relaxed and with the full k-points, the best other state (spins opposed in none of the pairs at 2.58 Å and all at 4.32 Å) lies 0.4 meV per Co higher. The list leaves out further states, from +86 up.", "The best other state, which lay at +31 meV per Co in the rougher runs, has relaxed into a structure that differs from the ground state's by a strain of up to 5.0%. A start with parallel spins that is relaxed from there reaches no clearly lower form."]}}